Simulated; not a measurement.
{"formula": "Sr3Ga2P4", "space_group": "Pnnm", "property": "spin–orbit splittings at the band edges", "method": {"name": "r²SCAN with spin–orbit coupling", "program": "dft", "known_error": "In our tests on 11 semiconductors with no atom heavier than tellurium, r²SCAN's split-off energies were typically 5% under the measured ones (in Carrier and Wei, arXiv:cond-mat/0403409), while its gaps are usually too narrow, and its spin splittings have had only one test against measurement (Sakano et al., arXiv:1205.3005)."}, "notes": ["The bands, and so the gap, were made self-consistent with spin–orbit coupling, with no atom moved.", "The crystal has an inversion, which with time reversal keeps every level twofold, so no band's spins are split."], "caution": "The crystal's structure or ground state is in some doubt; see the notes after the results.", "values": {"r²SCAN_gap_without_the_coupling_eV": 0.81, "r²SCAN_gap_with_the_coupling_eV": 0.8, "valence_top_at": "Γ", "conduction_bottom_at": "Γ", "valence_spin_splitting_meV": 0, "valence_spin_splitting_coefficient_α_eV_Å": 0, "conduction_spin_splitting_meV": 0, "conduction_spin_splitting_coefficient_α_eV_Å": 0}, "structure": {"cell": {"a": 6.853, "b": 15.832, "c": 4.104}, "sites": [["Sr", "2a", 0, 0, 0], ["Sr", "4g", 0.297, 0.2006, 0], ["Ga", "4g", 0.1258, 0.4176, 0], ["P", "4g", 0.219, 0.5634, 0], ["P", "4g", 0.2601, 0.841, 0]], "relaxed_in": "r²SCAN+rVV10", "starting_structure": "a calculated one from the Open Quantum Materials Database"}, "ground_state": {"method": "r²SCAN+rVV10", "program": "dft", "energy_above_hull_meV_per_atom": 25, "magnetic_order": "none"}, "notes_on_the_results": {"notes": ["Without the coupling, neither edge is a threefold level that lies clear of the other bands, so no split-off energy is given.", "The remaining notes are on the crystal's structure and ground state.", "The crystal lies 25 meV per atom above another structure of this formula, one from the Materials Project in space group C2/c.", "At its size, the gap in r²SCAN+rVV10 is typically 20 to 40% too narrow, by our tests, and can be under half the real one."]}, "run_times": {"this_property": ["r²SCAN single point, 2 runs (18 atoms): 11 s (24 k-points) and 23 s (100 k-points) on 4 vCPUs (AMD EPYC).", "r²SCAN single point with band energies (18 atoms, 48 k-points, bands at 90 k-points): 19 s on 16 vCPUs (AMD EPYC).", "r²SCAN single point with band energies (18 atoms, 48 k-points, bands at 16 k-points): 23 s on 4 vCPUs (AMD EPYC).", "r²SCAN+SOC single point with band energies (18 atoms, 32 k-points, with a search for the band edges over many further k-points): 20 s on 16 vCPUs (AMD EPYC).", "Together these used 14 vCPU-minutes."]}}